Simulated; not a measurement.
{"formula": "La5Sn2O12", "space_group": "C2/m", "property": "magnetic ground state among collinear orders", "method": {"name": "r²SCAN", "program": "dft", "known_error": "On oxides and halides that come out as metals without a U in our tests, it told rightly whether a magnet has a net moment or is an antiferromagnet in 25 of 44, and gave moments to 32 of 38 that have no magnetic order. Its competing phases and elements may have used one too. Put on one zero, their energies agreed within 0.13 meV per atom in nine of ten, but about one magnetic run in fifty ended in another state."}, "notes": ["The moments are spins alone, and a site's is that within a sphere whose radius is about 0.4 of its atom's shortest bond.", "A label such as O2 counts that element's sites, in the structure's order.", "The values with spin–orbit coupling rest on a further run, with no atom moved and the spins started along c. All the others leave it out.", "Without a U, r²SCAN can turn an insulating oxide or halide with moments into a metal.", "r²SCAN can give a metal moments that are too large, or that the real one lacks, and can choose the wrong order."], "caution": "Some of these results are doubtful; see the notes after them.", "structure": {"cell": {"a": 13.099, "b": 6.216, "c": 7.751, "beta": 107.09}, "sites": [["La", "2a", 0, 0, 0], ["La", "4i", 0.3027, 0, 0.6605], ["La", "4i", 0.3055, 0, 0.1428], ["Sn", "4h", 0, 0.2431, 0.5], ["O", "4i", -0.0001, 0, 0.682], ["O", "4i", 0.4986, 0, 0.6788], ["O", "8j", 0.1556, 0.2482, 0.0757], ["O", "8j", 0.1632, 0.2655, 0.5834]], "relaxed_in": "r²SCAN", "starting_structure": "a calculated one from the Alexandria database"}, "values": {"magnetic_order": "ferromagnetic", "kind_of_order_is_decided_in_this_method": true, "net_moment_μB_per_formula_unit": 1.0, "magnetisation_T": 0.039, "site_moments_μB": {"O2": 0.04, "O3": 0.15, "O4": 0.06}, "spin_polarisation_at_fermi_level_percent": -97, "whole_band_gap_of_the_insulating_spin_eV": 4.26, "with_spin_orbit": {"sizes_of_spin_moments_μB": {"O": {"from": 0.03, "to": 0.15}}, "net_spin_moment_μB_per_formula_unit": 0.98}, "without_it_on_the_same_k_points": {"sizes_of_spin_moments_μB": {"O": {"from": 0.03, "to": 0.15}}, "net_spin_moment_μB_per_formula_unit": 1.0}, "list_of_orders": [{"order": "parallel spins", "energy_meV_per_magnetic_atom": 0}, {"order": "no moments", "energy_meV_per_magnetic_atom": 12.2}]}, "ground_state": {"method": "r²SCAN", "program": "dft", "energy_above_hull_meV_per_atom": 64}, "notes_on_the_results": {"notes": ["By their coarse meshes of k-points, the list's energies can be several meV off.", "The polarisation is averaged over about 0.1 eV, and is negative since it favours the minority spin.", "This is the lowest state found from 19 collinear starts. The list's distances and energies, per magnetic atom, are from rougher runs with fewer k-points, on the structure relaxed from parallel spins. With the two compared states relaxed and with the full k-points, the best other state lies 11.9 meV per magnetic atom higher. The atoms that count as magnetic here are 1/3 of the O.", "It is a half-metal, with its gap in the majority spin."]}}